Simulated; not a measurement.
{"formula": "Fe13Ir3", "space_group": "Amm2", "property": "magnetocrystalline anisotropy and orbital moments", "method": {"name": "r²SCAN with spin–orbit coupling, in the projected form, by second variation, summed by tetrahedra, without the spins' canting", "program": "dft", "known_error": "On 20 ferromagnetic metals in our tests, given their measured structures and orders, it had the measured easy direction for 16 and the anisotropy constant within a factor of two for 10, but another order can reverse its sign. r²SCAN has no unique form for spins that can tilt. On 60 random magnets with small cells, in the DFT code but with smearing, older PAW data and coarser k-meshes, the spin–orbit part in its multicollinear form, which we trust less, differed from the projected form's by a median of 21%, and had the other sign for 6."}, "notes": ["These values belong to the calculated collinear order, which may well not be the real one, and another order would have others.", "The anisotropy field is 2K/M, the magnetic hardness is √(K/μ₀M²), and the bound on the energy product is for a coercivity as large as that field.", "With so heavy an element, second variation can be a third off a self-consistent result.", "The anisotropy is for 0 K, and includes the dipolar energy. We haven't tested the orbital moments against measurements.", "An element's sites are numbered as they come in the structure.", "The remaining notes are on the crystal's structure and ground state.", "r²SCAN puts the magnetic metals Cr, Fe and Co too low in energy beside many of their compounds, so one that has been made can seem unstable, most of all where that element is among its competing phases.", "The magnetic orders were compared without spin–orbit coupling, which is strong on Ir, and can change which is lowest.", "r²SCAN can give a metal moments that are too large, or that the real one lacks, and can choose the wrong order."], "caution": "The crystal's structure or ground state is in some doubt; see the notes after the results.", "structure": {"cell": {"a": 5.813, "b": 8.253, "c": 8.285}, "sites": [["Fe", "2a", 0, 0, -0.0006], ["Fe", "2a", 0, 0, 0.4904], ["Fe", "2b", 0.5, 0, 0], ["Fe", "4c", 0.2469, 0, 0.2401], ["Fe", "4d", 0, 0.2435, 0.2443], ["Fe", "4e", 0.5, 0.2459, 0.2429], ["Fe", "8f", 0.2473, 0.2479, 0.9938], ["Ir", "2b", 0.5, 0, 0.4835], ["Ir", "4c", 0.2469, 0, 0.748]], "relaxed_in": "r²SCAN", "starting_structure": "a calculated one from the Alexandria database"}, "values": {"anisotropy_constant_MJ_per_m3": 3.25, "anisotropy_energy_meV_per_magnetic_atom": 0.31, "easy_axis": "b", "hard_axis": "c", "direction_is_clear_of_the_k_point_error": true, "anisotropy_field_T": 3.6, "magnetic_hardness_parameter": 0.9, "bound_on_the_energy_product_kJ_per_m3": 1006, "spin_magnetisation_T": 2.25, "orbital_moments_μB": {"spins along b": {"Fe1": 0.082, "Fe2": 0.099, "Fe3": 0.081, "Fe4": 0.072, "Fe5": 0.06, "Fe6": 0.067, "Fe7": 0.062, "Ir1": 0.045, "Ir2": 0.064}, "spins along a": {"Fe1": 0.079, "Fe2": 0.076, "Fe3": 0.078, "Fe4": 0.068, "Fe5": 0.075, "Fe6": 0.086, "Fe7": 0.075, "Ir1": 0.073, "Ir2": 0.062}}}, "ground_state": {"method": "r²SCAN", "program": "dft", "energy_above_hull_meV_per_atom": 31, "magnetic_order": "ferromagnetic"}, "notes_on_the_results": {"notes": ["Spin–orbit coupling is added to the collinear state by second variation. In r²SCAN the spin moments within atomic spheres are Fe1 2.86, Fe2 2.96, Fe3 2.93, Fe4 2.80, Fe5 2.95, Fe6 2.98, Fe7 2.92, Ir1 0.74, Ir2 0.72 μB. The magnetic atoms are taken to be those of Fe1, Fe2, Fe3, Fe4, Fe5, Fe6 and Fe7.", "The easiest direction is b. Spins along a cost 0.311 meV per magnetic atom more, and along c, the hardest, 0.942. The barrier between the first two is K = 3.25 MJ/m³, to within about 0.14 from the k-points and how they are summed.", "In meV per magnetic atom, the energy along a less that along b is made of +0.307 from spin–orbit coupling in second variation with smearing, +0.010 from removing the smearing and −0.007 from the dipolar fields between the atoms (without a sample's shape). Half the change in each element's spin–orbit energy is Fe −0.148, Ir +0.400. That splits what two elements cause together equally between them, and would add up to the first part if second order were exact.", "Orbital moments are means over a site's atoms, projected on orthogonalised (Löwdin) atomic orbitals, in second variation, and positive where parallel to the atom's spin.", "The dipolar part is summed over the spin density of the run without spin–orbit coupling. It leaves out each atom's field on itself, taking an atom to be all the points that lie nearest to it. With touching spheres as the atoms, it would be −0.006 meV per magnetic atom, in place of −0.007.", "In its projected form, r²SCAN sees the spin density only along the direction that is being tested, so a tilt of the spins away from that direction has no exchange field. Symmetry lets the spins cant when they lie along some of these directions. The projected form leaves out the energy of that canting, which can exceed the whole anisotropy, and reverse its sign.", "The finest k-mesh has 2,000 points. The directions' energies are summed on it by tetrahedra, which have no smearing but converge more slowly with the k-mesh. The density, the spin and orbital moments and the elements' shares have a Gaussian smearing of 0.1 eV. The PAW data and the cutoff, of 627 eV, are the defaults of the DFT code.", "The remaining notes are on the crystal's structure and ground state.", "The crystal lies 31 meV per atom above another structure of this formula, one built by analogy in space group P4/mmm."]}, "run_times": {"this_property": ["r²SCAN single point (16 atoms, 250 k-points, spin-polarised): 1.9 min on 8 vCPUs (Intel Xeon).", "NumPy and SciPy, dipolar sum over the spin density: 13 s on 8 vCPUs (Intel Xeon).", "r²SCAN single point with force-theorem magnetic anisotropy, continued from the converged state (16 atoms, 250 k-points, 2,000-point k-mesh for the non-self-consistent bands, spin-polarised): 29 min on 8 vCPUs (Intel Xeon).", "Together these used 4.2 vCPU-hours."]}}